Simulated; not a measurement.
{"formula": "BaTiO3", "space_group": "P4mm", "property": "relaxed structure and ground state", "method": {"name": "optB88-vdW", "program": "VASP 6.6.1", "in_general": "The crystal is relaxed with density functional theory in VASP, a plane-wave PAW code, using optB88-vdW, a nonlocal van der Waals functional, with spin. DFT starts from a learned potential's guess (PET-MAD or PET-OMat) where that lies near the starting structure, and from the starting structure too where the guess goes far. A few collinear magnetic orders are tried wherever a moment survives, and the relaxation keeps the starting symmetry unless such an order lowers it. All this is at 0 K, for perfectly ordered crystals, without zero-point energy, spin–orbit coupling or a Hubbard U. VASP gives the energies, forces and stresses, and our own optimiser moves the atoms and the cell, with the stress corrected for the finite cutoff."}, "values": {"volume_Å3_per_atom": 13.06, "density_g_per_cm3": 5.93, "formation_energy_eV_per_atom": -3.438, "band_gap_eV": 1.84, "least_direct_gap_eV": 2.28, "magnetic_order": "none"}, "structure": {"cell": {"a": 3.988, "c": 4.105}, "sites": [["Ba", "1a", 0, 0, 0], ["Ti", "1b", 0.5, 0.5, 0.4829], ["O", "1b", 0.5, 0.5, 0.0349], ["O", "2c", 0.5, 0, 0.521]], "relaxed_in": "optB88-vdW", "starting_structure": "a measured one from the Crystallography Open Database", "before_relaxation": {"space_group": "P4mm", "cell": {"a": 3.99, "c": 4.023}, "sites": [["Ba", "1a", 0, 0, 0], ["Ti", "1b", 0.5, 0.5, 0.478], ["O", "1b", 0.5, 0.5, 0.021], ["O", "2c", 0.5, 0, 0.512]]}}, "measured": ["Measured at 298 K: a = 3.990 Å and c = 4.023 Å (Aimi et al., Journal of the Ceramic Society of Japan, 2020; COD 1559964). The relaxed volume is 1.9% larger. In the measured cell, the relaxed fractional coordinates put every atom within 0.03 Å of its measured place."], "notes_on_the_results": {"notes": ["Relaxed BaTiO₃: space group P4mm, 5 atoms in the primitive cell, 13.06 Å³ per atom, 5.93 g/cm³", "Neighbours: Ba has 12 O (4 at 2.80, 4 at 2.82 and 4 at 2.92 Å) [BaO₁₂ cuboctahedron]. Ti has 6 O (1 at 1.84, 4 at 2.00 and 1 at 2.27 Å) [TiO₆ octahedron, uneven bonds, angles 86 to 94°]. O1 has 2 Ti at 1.84 and 2.27 Å (180° apart) and 4 Ba at 2.82 Å. O2 has 2 Ti at 2.00 Å (171° apart) and 4 Ba (2 at 2.80 and 2 at 2.92 Å). The shortest Ba–Ti distance is 3.45 Å, Ba–Ba 3.99 Å and Ti–Ti 3.99 Å.", "Formation energy: −3.438 eV per atom, from bcc Ba (space group Im-3m), hcp Ti (space group P6_3/mmc) and O₂ molecules.", "Magnetism: no moments survive from a start with parallel spins.", "Band gap (optB88-vdW): 1.84 eV, indirect, from A to Γ. The least direct gap is 2.28 eV, at Γ."]}, "run_times": {"this_calculation": ["VASP, optB88-vdW single point (5 atoms, 5×5×5 k-mesh, spin-polarised, light settings): 22 s on 16 vCPUs (AMD EPYC).", "The learned potential PET-OMat, finite-difference Hessian to precondition DFT's relaxation, 3 runs (5 atoms): 6 to 8 s each on 4 vCPUs (AMD EPYC), summing to 20 s.", "VASP, optB88-vdW relaxation, 3 runs (5 atoms): from 41 s (5×5×5 k-mesh, 3 steps) to 67 s (5×5×5 k-mesh, 4 steps) on 16 vCPUs, summing to 2.7 min.", "VASP, optB88-vdW single point with band energies (5 atoms, 128 k-points, bands at 96 k-points): 41 s on 16 vCPUs (Intel Xeon).", "Together these used 61 vCPU-minutes."]}}